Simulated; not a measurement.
{"formula": "HfZrMoPt", "space_group": "P4mm", "property": "relaxed structure and formation energy", "method": {"name": "r²SCAN", "program": "dft", "known_error": "On alloys and other crystals with few anions or none in our tests, it missed measured formation enthalpies by 0.05 eV per atom and volumes by 1.5% on average. Its competing phases and elements may have used any of our builds. Put on one zero, their energies agreed within 0.13 meV per atom in nine of ten, but about one magnetic run in fifty ended in another state."}, "notes": ["A learned potential took the relaxation's first steps, and DFT finished it. No distortion of lower symmetry was looked for, except any that an order of spins or orbitals brings, so the crystal may be unstable against one.", "The values with spin–orbit coupling rest on a further run, with no atom moved. All the others leave it out.", "The hull is built from a list of measured and predicted phases of these elements, in the same method. Most of those were relaxed by a learned potential and then loosely by DFT, which in a few left the potential's cell as it was.", "In our tests the cohesive energies of 22 transition metals missed by 0.4 eV per atom on average, and a compound carries its elements' errors in proportion.", "The states at the Fermi level are averaged over about 0.1 eV.", "Our list of phases has no other structure of this formula, so none was compared."], "structure": {"cell": {"a": 3.349, "c": 6.509}, "sites": [["Hf", "1a", 0, 0, 0], ["Zr", "1a", 0, 0, 0.4882], ["Mo", "1b", 0.5, 0.5, 0.2433], ["Pt", "1b", 0.5, 0.5, 0.7484]], "relaxed_in": "r²SCAN", "before_relaxation": {"source": "a calculated one from the Alexandria database", "space_group": "P4mm", "cell": {"a": 3.358, "c": 6.545}, "sites": [["Hf", "1a", 0, 0, 0], ["Zr", "1a", 0, 0, 0.4856], ["Mo", "1b", 0.5, 0.5, 0.2414], ["Pt", "1b", 0.5, 0.5, 0.7484]]}}, "values": {"formation_energy_eV_per_atom": -0.647, "energy_above_hull_meV_per_atom": 32, "cohesive_energy_eV_per_atom": 6.49, "band_gap_eV": 0.0, "states_at_fermi_level_per_eV_per_atom": 0.63, "unenhanced_sommerfeld_coefficient_mJ_per_K2_per_mol_of_atoms": 1.5, "density_g_per_cm3": 12.76, "volume_Å3_per_atom": 18.25, "magnetic_order": "none", "formation_energy_with_spin_orbit_eV_per_atom": -0.639, "band_gap_with_spin_orbit_eV": 0.0, "states_at_fermi_level_with_spin_orbit_per_eV_per_atom": 0.65, "dimensions_of_bonding": 3, "is_polar": true, "nearest_neighbours_Å": {"Hf–Mo": 2.85, "Zr–Mo": 2.85, "Hf–Pt": 2.88}, "neighbours": {"Hf": "4 Mo at 2.85 Å, 4 Pt at 2.88 Å, 2 Zr at 3.18 and 3.33 Å and 4 Hf at 3.35 Å", "Zr": "4 Mo at 2.85 Å, 4 Pt at 2.91 Å, 2 Hf at 3.18 and 3.33 Å and 4 Zr at 3.35 Å", "Mo": "4 Hf at 2.85 Å, 4 Zr at 2.85 Å, 2 Pt at 3.22 and 3.29 Å and 4 Mo at 3.35 Å", "Pt": "4 Hf at 2.88 Å, 4 Zr at 2.91 Å, 2 Mo at 3.22 and 3.29 Å and 4 Pt at 3.35 Å"}, "lowest_mixture_of_other_formulas": [{"formula": "HfMo2", "space_group": "Fd-3m", "share_of_atoms": 0.375, "formation_energy_eV_per_atom": -0.166, "structure_is_from": "the Materials Project"}, {"formula": "HfZrPt", "space_group": "Pnma", "share_of_atoms": 0.375, "formation_energy_eV_per_atom": -0.842, "structure_is_by_analogy": true}, {"formula": "ZrPt", "space_group": "Cmcm", "share_of_atoms": 0.25, "formation_energy_eV_per_atom": -1.207, "structure_is_from": "the Materials Project"}], "energy_above_that_mixture_meV_per_atom": 32}, "notes_on_the_results": {"notes": ["The formation energy is relative to hcp Hf, ω-Zr (lower in r²SCAN than its usual form), bcc Mo and fcc Pt.", "No lower state came from starting with parallel or opposed spins. The first, coarse run had moments, which died in the relaxation."]}, "run_times": {"relaxation_and_ground_state": ["The learned potential PET-MAD, first guess at the structure, which DFT may not use (4 atoms): 13 s on 4 vCPUs (Intel Xeon).", "r²SCAN single point, 11 runs: from 8 s (4 atoms, 432 k-points, light settings) to 31 s (8 atoms, 256 k-points, spin-polarised, light settings) on 4 vCPUs (AMD EPYC), summing to 2.8 min.", "r²SCAN relaxation, 2 runs (4 atoms, 486 k-points, spin-polarised, 5 steps): 23 to 28 s each on 4 vCPUs (AMD EPYC).", "r²SCAN relaxation (4 atoms, 2,744 k-points, 4 steps): 17 s on 16 vCPUs (AMD EPYC).", "r²SCAN single point with band energies (4 atoms, 576 k-points, bands at 269 k-points): 20 s on 4 vCPUs (AMD EPYC).", "r²SCAN single point with density of states (4 atoms, 1,728 k-points): 18 s on 4 vCPUs (Intel Xeon).", "r²SCAN+SOC single point with density of states (4 atoms, 1,728 k-points): 21 s on 16 vCPUs (AMD EPYC).", "Together these used 28 vCPU-minutes."]}}